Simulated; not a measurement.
{"series": "Binding of CH₃S⁻, to give M(II) with 1 × methanethiolate, at a net charge of +1", "what_changes": "the element M", "about": "These values are gathered from the members' own records, and the series may have further members that aren't given here. A pair of members is compared in the methods that have both. The methods disagree on it if two put it in opposite orders, each by more than any stated margin, and it's otherwise too close to tell if one is within that margin. Signs are counted likewise. A percentage is null where the mean size is within the margin. Agreement between methods doesn't show that they're right.", "quantities": [{"quantity": "log₁₀ K of binding, with 12 outer waters", "methods_and_checks": ["Single points in def2-TZVPD and SMD water, with any CCSD(T) in a local approximation (DLPNO) and near its basis limit, on B3LYP-D4's structures and vibrations of the lowest forms that a learned potential proposed, at 25 °C. Any CCSD(T) has ωB97M-V's outer waters. All methods share their arrangements, which scatter by about 6 kJ/mol a solute, so small differences between members may be chance. Against 553 binding constants that were measured, or follow from measured constants, ωB97M-V's values with 12 outer waters were 2.5 powers of ten off on average (50% of their mean size), with a mean error of +1.8. The other methods' average misses were: PBE0-D3(BJ) 3.3, r²SCAN-D4 2.9, CCSD(T) 2.5 (on 131). Between like-charged cases that differ only in the ion or the ligand, the 2741 changes were off by 67% of their measured mean size, and 92% of the 1754 of a power of ten or more had the right sign. Within one oxidation state, the 2708 changes were off by 67% of their measured mean size, and 92% of the 1736 of a power of ten or more had the right sign. The check of ωB97M-V, whose marks were 2 powers of ten, 50% and 85%, was missed."], "members": [{"member": "Co", "note": "[Co(H₂O)₆]²⁺ + CH₃S⁻ ⇌ [Co(CH₃S)(H₂O)₅]⁺ + H₂O. Its record lists a doubt.", "ωB97M-V": 6.2, "PBE0-D3(BJ)": 6.9, "r²SCAN-D4": 7.6}, {"member": "Ni", "note": "[Ni(H₂O)₆]²⁺ + CH₃S⁻ ⇌ [Ni(CH₃S)(H₂O)₅]⁺ + H₂O. Its record lists a doubt.", "ωB97M-V": 6.3, "PBE0-D3(BJ)": 7.3, "r²SCAN-D4": 7.3}, {"member": "Cu", "note": "[Cu(H₂O)₆]²⁺ + CH₃S⁻ ⇌ [Cu(CH₃S)(H₂O)₄]⁺ + 2 H₂O. Its record lists a doubt.", "ωB97M-V": 10.1, "PBE0-D3(BJ)": 11.9, "r²SCAN-D4": 12.3}, {"member": "Zn", "note": "[Zn(H₂O)₆]²⁺ + CH₃S⁻ ⇌ [Zn(CH₃S)(H₂O)₄]⁺ + 2 H₂O. Its record lists a doubt.", "ωB97M-V": 6.9, "PBE0-D3(BJ)": 9.2, "r²SCAN-D4": 7.4, "CCSD(T)": 8.8}], "agreement": {"margin": 0.5, "all methods": {"on_each_member's_sign": {"agree": 4, "disagree": 0}, "on_each_pair's_order": {"agree": 3, "disagree": 0, "too_close_to_tell": 3}}, "PBE0-D3(BJ) against ωB97M-V": {"on_each_member's_sign": {"agree": 4, "disagree": 0}, "on_each_pair's_order": {"agree": 5, "disagree": 0, "too_close_to_tell": 1}, "mean_difference": 1.45, "mean_absolute_difference_as_percent_of_the_mean_size": 19.7, "mean_absolute_difference_in_changes_between_members_as_percent_of_their_mean_size": 45.5}, "r²SCAN-D4 against ωB97M-V": {"on_each_member's_sign": {"agree": 4, "disagree": 0}, "on_each_pair's_order": {"agree": 3, "disagree": 0, "too_close_to_tell": 3}, "mean_difference": 1.28, "mean_absolute_difference_as_percent_of_the_mean_size": 17.3, "mean_absolute_difference_in_changes_between_members_as_percent_of_their_mean_size": 44.7}}}, {"quantity": "log₁₀ K of binding, with no outer waters", "methods_and_checks": ["Single points in def2-TZVPD and SMD water, with any CCSD(T) in a local approximation (DLPNO) and near its basis limit, on B3LYP-D4's structures and vibrations of the lowest forms that a learned potential proposed, at 25 °C. Each species' form was chosen by ωB97M-V, allowing for outer waters, and so needn't be its lowest without them, or in another method. Against 553 binding constants that were measured, or follow from measured constants, ωB97M-V's values with no outer waters were 9.3 powers of ten off on average (185% of their mean size), with a mean error of +9.3. The other methods' average misses were: PBE0-D3(BJ) 10.0, r²SCAN-D4 10.1, LC-ωPBE-D3(BJ) 10.4, CCSD(T) 9.1 (on 188). Between like-charged cases that differ only in the ion or the ligand, the 2741 changes were off by 121% of their measured mean size, and 93% of the 1754 of a power of ten or more had the right sign. Within one oxidation state, the 2708 changes were off by 120% of their measured mean size, and 93% of the 1736 of a power of ten or more had the right sign. The check of ωB97M-V, whose marks were 2 powers of ten, 50% and 85%, was missed."], "members": [{"member": "Co", "note": "[Co(H₂O)₆]²⁺ + CH₃S⁻ ⇌ [Co(CH₃S)(H₂O)₅]⁺ + H₂O. Its record lists a doubt.", "ωB97M-V": 13.4, "PBE0-D3(BJ)": 14.9, "r²SCAN-D4": 16.7, "LC-ωPBE-D3(BJ)": 15.6}, {"member": "Ni", "note": "[Ni(H₂O)₆]²⁺ + CH₃S⁻ ⇌ [Ni(CH₃S)(H₂O)₅]⁺ + H₂O. Its record lists a doubt.", "ωB97M-V": 13.3, "PBE0-D3(BJ)": 15.0, "r²SCAN-D4": 15.3, "LC-ωPBE-D3(BJ)": 15.8}, {"member": "Cu", "note": "[Cu(H₂O)₆]²⁺ + CH₃S⁻ ⇌ [Cu(CH₃S)(H₂O)₄]⁺ + 2 H₂O. Its record lists a doubt.", "ωB97M-V": 20.6, "PBE0-D3(BJ)": 23.0, "r²SCAN-D4": 24.5, "LC-ωPBE-D3(BJ)": 24.9}, {"member": "Zn", "note": "[Zn(H₂O)₆]²⁺ + CH₃S⁻ ⇌ [Zn(CH₃S)(H₂O)₄]⁺ + 2 H₂O. Its record lists a doubt.", "ωB97M-V": 15.6, "PBE0-D3(BJ)": 17.2, "r²SCAN-D4": 16.0, "LC-ωPBE-D3(BJ)": 18.1, "CCSD(T)": 17.5}], "agreement": {"margin": 0.5, "all methods": {"on_each_member's_sign": {"agree": 4, "disagree": 0}, "on_each_pair's_order": {"agree": 4, "disagree": 1, "too_close_to_tell": 1}}, "PBE0-D3(BJ) against ωB97M-V": {"on_each_member's_sign": {"agree": 4, "disagree": 0}, "on_each_pair's_order": {"agree": 5, "disagree": 0, "too_close_to_tell": 1}, "mean_difference": 1.8, "mean_absolute_difference_as_percent_of_the_mean_size": 11.4, "mean_absolute_difference_in_changes_between_members_as_percent_of_their_mean_size": 11.6}, "r²SCAN-D4 against ωB97M-V": {"on_each_member's_sign": {"agree": 4, "disagree": 0}, "on_each_pair's_order": {"agree": 4, "disagree": 1, "too_close_to_tell": 1}, "mean_difference": 2.4, "mean_absolute_difference_as_percent_of_the_mean_size": 15.3, "mean_absolute_difference_in_changes_between_members_as_percent_of_their_mean_size": 49.0}, "LC-ωPBE-D3(BJ) against ωB97M-V": {"on_each_member's_sign": {"agree": 4, "disagree": 0}, "on_each_pair's_order": {"agree": 5, "disagree": 0, "too_close_to_tell": 1}, "mean_difference": 2.87, "mean_absolute_difference_as_percent_of_the_mean_size": 18.3, "mean_absolute_difference_in_changes_between_members_as_percent_of_their_mean_size": 26.1}}}, {"quantity": "the product's shortest bond from the centre to that ligand, in Å", "methods_and_checks": ["B3LYP-D4 in C-PCM water, with no outer waters. Each species' form was chosen by ωB97M-V, allowing for outer waters, and so needn't be its lowest without them, or in another method."], "members": [{"member": "Co", "note": "In [Co(CH₃S)(H₂O)₅]⁺.", "B3LYP-D4": 2.301}, {"member": "Ni", "note": "In [Ni(CH₃S)(H₂O)₅]⁺.", "B3LYP-D4": 2.362}, {"member": "Cu", "note": "In [Cu(CH₃S)(H₂O)₄]⁺.", "B3LYP-D4": 2.282}, {"member": "Zn", "note": "In [Zn(CH₃S)(H₂O)₄]⁺.", "B3LYP-D4": 2.265}]}]}